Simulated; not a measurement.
{"formula": "Mg3HgPo4", "space_group": "P-43m", "property": "spin–orbit splittings at the band edges", "method": {"name": "r²SCAN with spin–orbit coupling", "program": "dft", "known_error": "In our tests on 11 semiconductors with no atom heavier than tellurium, r²SCAN's split-off energies were typically 5% under the measured ones (in Carrier and Wei, arXiv:cond-mat/0403409), while its gaps are usually too narrow, and its spin splittings have had only one test against measurement (Sakano et al., arXiv:1205.3005)."}, "notes": ["The bands, and so the gap, were made self-consistent with spin–orbit coupling, with no atom moved.", "The remaining notes are on the crystal's structure and ground state.", "Nearly all the compounds of Po from which the hull is built are copies of like elements' compounds, so a missing competing phase is likelier than usual.", "Without spin–orbit coupling, the gap in r²SCAN+rVV10 of a compound of Pb, Bi or Po can be far wider than the real one, as it is in PbTe and Bi₂Te₃.", "With spin–orbit coupling a gap in r²SCAN+rVV10 is usually too narrow, so it needn't be nearer the real one than the gap without."], "values": {"r²SCAN_gap_without_the_coupling_eV": 0.67, "r²SCAN_gap_with_the_coupling_eV": 0.0}, "structure": {"cell": {"a": 6.653}, "sites": [["Mg", "3c", 0, 0.5, 0.5], ["Hg", "1a", 0, 0, 0], ["Po", "4e", 0.2539, 0.2539, 0.2539]], "relaxed_in": "r²SCAN+rVV10", "starting_structure": "a guess, made by putting other elements into another crystal's structure, with its cell estimated from like compounds, by learned potentials and a fit to DFT's volumes"}, "ground_state": {"method": "r²SCAN+rVV10", "program": "dft", "energy_above_hull_meV_per_atom": 21, "magnetic_order": "none"}, "notes_on_the_results": {"notes": ["With the coupling any gap is under 0.05 eV in this functional, so there are no band edges to tell of.", "HSE06 with the coupling keeps a gap, of 0.10 eV."]}, "run_times": {"this_property": ["r²SCAN single point, 2 runs (8 atoms): 11 s (32 k-points) and 30 s (128 k-points) on 4 vCPUs (Intel Xeon).", "r²SCAN single point with band energies, 2 runs (8 atoms, 5×5×5 k-mesh): 14 s (bands at 2 k-points) and 38 s (bands at 36 k-points) on 4 vCPUs (Intel Xeon).", "r²SCAN+SOC single point with band energies (8 atoms, 54 k-points, with a search for the band edges over many further k-points): 1.8 min on 16 vCPUs (Intel Xeon).", "Together these used 35 vCPU-minutes."]}}